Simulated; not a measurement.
{"formula": "CoMn2SiO4", "space_group": "Cm", "property": "infrared spectrum", "method": {"name": "r²SCAN+U (U = 2.3 eV on Co and 1.7 eV on Mn), from the harmonic vibrations at Γ and the Born charges, with those charges from Berry phases, and with the electronic permittivity in HSE06", "program": "dft", "known_error": "In our tests of r²SCAN on 200 measured infrared and Raman lines of 41 crystals, half of the frequencies were within 1.6% and nine in ten within 7%, soft ones worst, but no intensity was compared with a measurement; none of those tests was on a magnet."}, "notes": ["In our tests HSE06's electronic permittivity was 5% below the measured one in MnO, and 7 to 25% below PBEsol+U's in four oxides.", "By symmetry, the optical modes are 12A′ + 9A″, seen in both Raman and infrared spectra.", "Only a few kinds of bond are examined in naming a mode's motion, so it may also stretch others.", "The lines are at their harmonic, transverse frequencies. Stability away from Γ wasn't calculated. Intensities are areas, averaged over directions and for a mole of the formula as it's written. A relative one has the largest as 100. Brackets give the direction of the field that is absorbed. Only the main shares of the kinetic energy are given.", "The remaining notes are on the crystal's structure and ground state.", "In our tests on oxides, the gap in r²SCAN with a U missed measured ones by 0.5 eV on average, and was about as often too wide as too narrow.", "r²SCAN+U can choose the wrong magnetic order, or give one to a crystal that really has none.", "With a U, an order of the d orbitals can distort a crystal far more than it really does."], "caution": "Some of these results are doubtful; see the notes after them.", "values": {"infrared_active_lines": 21, "strongest_line_cm-1": 875, "its_intensity_km_per_mol": 921, "total_intensity_km_per_mol": 5148, "highest_polar_longitudinal_frequency_cm-1": 951, "lines": [{"frequency_cm-1": 114, "symmetry": "A′ (⊥ b)", "relative_intensity": 1, "raman_active": true, "kinetic_energy": "Co 74%, Mn 18%"}, {"frequency_cm-1": 125, "symmetry": "A″ (∥ b)", "relative_intensity": 3, "raman_active": true, "kinetic_energy": "Mn 41%, O 30%, Co 29%"}, {"frequency_cm-1": 144, "symmetry": "A″ (∥ b)", "relative_intensity": 0, "raman_active": true, "kinetic_energy": "Mn 97%"}, {"frequency_cm-1": 178, "symmetry": "A′ (⊥ b)", "relative_intensity": 5, "raman_active": true, "kinetic_energy": "Mn 41%, Co 32%, O 24%"}, {"frequency_cm-1": 202, "symmetry": "A′ (⊥ b)", "relative_intensity": 17, "raman_active": true, "kinetic_energy": "O 45%, Co 40%"}, {"frequency_cm-1": 205, "symmetry": "A″ (∥ b)", "relative_intensity": 18, "raman_active": true, "kinetic_energy": "Mn 78%"}, {"frequency_cm-1": 218, "symmetry": "A′ (⊥ b)", "relative_intensity": 6, "raman_active": true, "kinetic_energy": "Mn 81%"}, {"frequency_cm-1": 229, "symmetry": "A′ (⊥ b)", "relative_intensity": 43, "raman_active": true, "kinetic_energy": "O 43%, Mn 43%"}, {"frequency_cm-1": 257, "symmetry": "A″ (∥ b)", "relative_intensity": 27, "raman_active": true, "kinetic_energy": "O 53%, Mn 32%", "motion": "stretches Mn–O"}, {"frequency_cm-1": 261, "symmetry": "A″ (∥ b)", "relative_intensity": 0, "raman_active": true, "kinetic_energy": "O 64%, Co 32%", "motion": "turns SiO₄ groups"}, {"frequency_cm-1": 325, "symmetry": "A′ (⊥ b)", "relative_intensity": 5, "raman_active": true, "kinetic_energy": "O 61%, Si 20%, Mn 20%", "motion": "stretches Mn–O"}, {"frequency_cm-1": 347, "symmetry": "A″ (∥ b)", "relative_intensity": 11, "raman_active": true, "kinetic_energy": "O 91%", "motion": "turns SiO₄ groups"}, {"frequency_cm-1": 380, "symmetry": "A′ (⊥ b)", "relative_intensity": 10, "raman_active": true, "kinetic_energy": "O 93%", "motion": "bends SiO₄ groups"}, {"frequency_cm-1": 431, "symmetry": "A″ (∥ b)", "relative_intensity": 0, "raman_active": true, "kinetic_energy": "O 94%", "motion": "bends SiO₄ groups"}, {"frequency_cm-1": 453, "symmetry": "A′ (⊥ b)", "relative_intensity": 47, "raman_active": true, "kinetic_energy": "O 72%, Si 25%", "motion": "bends SiO₄ groups"}, {"frequency_cm-1": 497, "symmetry": "A″ (∥ b)", "relative_intensity": 36, "raman_active": true, "kinetic_energy": "O 72%, Si 25%", "motion": "bends SiO₄ groups"}, {"frequency_cm-1": 497, "symmetry": "A′ (⊥ b)", "relative_intensity": 47, "raman_active": true, "kinetic_energy": "O 80%, Si 18%", "motion": "bends SiO₄ groups"}, {"frequency_cm-1": 798, "symmetry": "A′ (⊥ b)", "relative_intensity": 50, "raman_active": true, "kinetic_energy": "O 80%, Si 20%", "motion": "stretches Si–O"}, {"frequency_cm-1": 833, "symmetry": "A′ (⊥ b)", "relative_intensity": 39, "raman_active": true, "kinetic_energy": "O 79%, Si 21%", "motion": "stretches Si–O"}, {"frequency_cm-1": 875, "symmetry": "A″ (∥ b)", "relative_intensity": 100, "raman_active": true, "kinetic_energy": "O 58%, Si 42%", "motion": "stretches Si–O antisymmetrically"}, {"frequency_cm-1": 894, "symmetry": "A′ (⊥ b)", "relative_intensity": 92, "raman_active": true, "kinetic_energy": "O 55%, Si 45%", "motion": "stretches Si–O antisymmetrically"}]}, "structure": {"cell": {"a": 7.141, "b": 6.861, "c": 5.102, "beta": 128.57}, "sites": [["Co", "2a", 0, 0, 0], ["Mn", "4b", 0.0754, 0.2159, 0.6561], ["Si", "2a", 0.5806, 0, 0.1504], ["O", "2a", 0.5943, 0, 0.4814], ["O", "2a", 0.8579, 0, 0.2771], ["O", "4b", 0.4464, 0.1927, 0.9133]], "relaxed_in": "r²SCAN+U (U = 2.3 eV on Co and 1.7 eV on Mn)", "starting_structure": "a calculated one from the Alexandria database"}, "ground_state": {"method": "r²SCAN+U", "program": "dft", "energy_above_hull_meV_per_atom": 372, "magnetic_order": "antiferromagnetic"}, "notes_on_the_results": {"notes": ["The second strongest line, at 894 cm⁻¹, is 92% as strong as the strongest, so a small error could make them change places.", "The Born charges, as means over directions and each element's atoms, are 0.51 for Co, 2.27 for Mn, 3.34 for Si and −2.10 for O. A line's dipole needn't follow from the mean Born charges, since their principal values run from −2.80 to −1.24 for O.", "The remaining notes are on the crystal's structure and ground state.", "The crystal's relaxation began in space group Fmm2 with 8 atoms in the primitive cell, and didn't keep that symmetry.", "The lowest calculated mixture of competing phases rests on the fitted energy of Co, with which that metal's compounds are usually off by 0.1 eV for each of its atoms, and seldom by over 0.3. Alloys and other metal-rich compounds of Co are left out in r²SCAN+U, and one of them might lower the mixture.", "The pattern of the opposed spins is in doubt, since the order that was lowest in rougher runs seems to lack a change of structure by which the ground state gained.", "Against the structure on which the magnetic orders were first compared, the lowest one's relaxation strains the crystal by up to 5.1% and shifts atoms by up to 0.46 Å."]}, "run_times": {"this_property": ["r²SCAN+U finite-difference Γ-point phonons with their ground state (16 atoms, 128 k-points, spin-polarised): 9.3 min on 16 vCPUs (Intel Xeon).", "r²SCAN+U single point with Berry-phase polarisation, 29 runs (16 atoms, 294 k-points, spin-polarised): 17 s to 3.2 min each on 16 vCPUs, summing to 48 min.", "HSE06 single point (16 atoms, 48 k-points, spin-polarised): 6.5 min on 16 vCPUs (Intel Xeon).", "HSE06 DFPT permittivity and Born charges with their ground state (16 atoms, 48 k-points, further k-points of its own for the field's response, spin-polarised): 14 min on 32 vCPUs (Intel Xeon).", "Together these used 24 vCPU-hours."]}}